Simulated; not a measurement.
{"material": "amorphous Al₆₁Mg₂₃Sr₁₆ oxynitride with 47% N", "nominal_atomic_percent": {"Al": 29.66, "Mg": 11.18, "N": 24.15, "O": 27.23, "Sr": 7.78}, "how_its_cells_were_made": "The learned potential PET-MAD-S 1.6 cooled 6 melts of about 101 atoms (starting temperature 3400 to 3700 K) at 75 to 81 K/ps, with its pressure corrected to DFT's, to 45% of their starting temperature, and then to 300 K in a few ps. VASP, in r²SCAN+rVV10 without spin, then relaxed each glass's atoms and volume at 0 K. Springs kept the hot anions from pairing. So fast a quench leaves more disorder than a real glass has, and the composition may really crystallise or unmix.", "cell": "Number 1 of 6. One cell's values scatter about the glass's.", "atoms_in_the_cell": {"Al": 30, "Mg": 11, "N": 24, "O": 28, "Sr": 8}, "structure": {"method": "A learned potential's quench, last relaxed in r²SCAN+rVV10 by our DFT code.", "cubic_cell_side_angstrom": 10.829, "positions_angstrom": {"Al": [[10.55, 6.48, 3.65], [10.7, 6.21, 8.5], [3.7, 4.72, 5.67], [3.6, 9.36, 7.16], [7.21, 3.62, 2.42], [8.8, 9.61, 7.88], [6.46, 8.57, 7.33], [10.51, 0.66, 6.76], [7.91, 6.74, 1.95], [5.53, 8.89, 2.48], [7.71, 0.39, 2.72], [0.18, 2.91, 0.97], [7.16, 9.26, 10.63], [7.75, 6.58, 9.19], [1.44, 4.6, 3.22], [4.16, 7.92, 5.04], [6.97, 0.73, 7.82], [5.42, 10.67, 5.02], [0.87, 6.8, 0.89], [6.47, 3.54, 10.12], [9.83, 2.94, 3.95], [2.98, 7.08, 2.35], [1.45, 9.24, 1.07], [5.32, 5.84, 3.36], [2.01, 0.96, 9.15], [0.87, 8.25, 6.25], [9.78, 7.94, 10.35], [4.72, 2.87, 8.25], [10.79, 0.57, 3.47], [2.12, 0.76, 1.07]], "Mg": [[9.09, 4.88, 0.08], [0.96, 4.68, 5.88], [2.83, 6.88, 7.68], [8.38, 0.91, 5.23], [6.6, 3.12, 5.34], [9.27, 9.2, 2.07], [3.67, 8.95, 10.35], [9.32, 8.93, 4.95], [1.09, 9.31, 8.86], [6.28, 4.92, 7.79], [2.72, 9.94, 3.9]], "N": [[7.92, 10.48, 0.99], [2.56, 7.68, 0.66], [8.76, 0.64, 7.34], [7.57, 4.85, 9.55], [1.29, 6.43, 2.75], [10.51, 4.66, 4.14], [10.68, 6.15, 10.33], [6.29, 7.17, 2.57], [6.95, 9.78, 8.72], [6.07, 10.51, 3.29], [9.18, 10.45, 3.66], [6.29, 2.08, 8.87], [10.66, 1.6, 5.13], [7.93, 7.52, 0.03], [3.89, 8.4, 3.28], [1.39, 10.59, 2.48], [9.96, 9.36, 9.22], [6.1, 3.16, 1.03], [2.56, 3.89, 4.51], [10.71, 8.41, 1.01], [2.62, 8.35, 5.92], [7.98, 2.32, 3.62], [5.18, 9.14, 6.12], [2.13, 10.34, 10.48]], "O": [[4.01, 5.6, 2.17], [4.8, 3.54, 6.54], [1.35, 4.03, 1.56], [4.92, 4.36, 9.27], [9.12, 6.95, 8.23], [9.1, 7.39, 3.12], [2.56, 10.59, 7.82], [5.43, 9.07, 0.54], [3.84, 8.26, 8.57], [8.06, 8.7, 6.45], [2.62, 5.18, 6.95], [6.41, 1.01, 6.02], [10.53, 2.07, 2.46], [8.24, 5.01, 1.87], [10.59, 4.9, 7.35], [4.63, 6.16, 5.04], [3.58, 1.6, 1.29], [3.76, 0.5, 4.83], [9.68, 3.08, 10.73], [7.58, 4.14, 6.58], [0.99, 7.5, 7.9], [6.43, 6.9, 7.98], [6.07, 4.27, 3.73], [0.58, 1.36, 8.12], [10.63, 7.38, 5.19], [10.78, 9.75, 6.37], [1.23, 1.87, 10.81], [3.23, 2.2, 8.79]], "Sr": [[5.3, 6.41, 0.18], [4.36, 2.42, 3.25], [3.21, 3.68, 0.14], [8.64, 6.08, 5.99], [9.16, 3.2, 8.18], [2.39, 1.86, 6.22], [9.7, 0.63, 10.36], [5.59, 0.83, 0.28]]}}, "density": {"method": "The volume that VASP's r²SCAN+rVV10 gave after the learned potential's quench.", "known_error": "It was 4% from the measured density (root mean square) in 45 oxide glasses and dense films.", "g_per_cm3": 3.35}, "thermal_conductivity": {"method": "Calculated by the harmonic theory of Allen and Feldman, in r²SCAN+rVV10 without spin, by our plane-wave PAW DFT code. That relaxed the cell's atoms again at its volume, to 0.003 eV/Å, and found its force constants by perturbation theory, at 500 eV and Γ. They were interpolated to 4×4×4 wavevectors, with the long-ranged forces of the Born charges. A mode's diffusivity sums its couplings to the others by the heat flux, and we gave that sum's delta function a Gaussian's standard deviation of 1.3 meV, which is four spacings of the lower half of the modes. The modes have Bose–Einstein statistics, and the structure is frozen at every temperature. Anharmonicity, the long free paths of sound waves, any electrons' heat and a film's interfaces are left out.", "known_error": "It usually reads low, and it failed its check on films. For about 55 bulk oxide glasses at room temperature, it gave a median 0.8 of the measured value, and 0.65 to 1.1 for eight in ten. About a quarter of those were measured as diffusivities, which we multiplied by our own heat capacities. For 19 oxide and nitride films the median was 0.8 too, but that range was 0.5 to 1.6, and it predicted the changes between one laboratory's films no better than assuming none. In–Zn and In–Ga–Zn oxides read 0.45 to 0.75, and no oxide of Hf or Zr could be checked. Other temperatures are nearly unchecked, and the cold values can be much lower still, as Si₃N₄'s was at 100 K.", "at_300_k_w_per_m_k": 1.04, "along_x_y_and_z_at_300_k_w_per_m_k": [1.08, 0.999, 1.05], "by_temperature_w_per_m_k": {"100 K": 0.425, "150 K": 0.658, "200 K": 0.831, "250 K": 0.955, "300 K": 1.04, "400 K": 1.16, "500 K": 1.22, "600 K": 1.26}}, "dielectric_response": {"method": "Perturbation theory in r²SCAN+rVV10 by our DFT code, on a shifted 2×2×2 mesh, with the ions' part from the harmonic modes at Γ. One soft mode can dominate that part in a cell.", "known_error": "These weren't themselves checked against measurements. In 356 oxide cells both constants were a median 2% above those of a method in VASP, whose static constant erred by about 25% against measured oxides. That one was 1.6 to 1.8 times too high for five of nine films with much La or Zr, and only 0.4 to 0.6 of the four highest measured constants, those of Nb₂O₅, SrTa₂O₆, LaLuO₃ and a bismuth borate.", "electronic_dielectric_constant": 3.61, "static_dielectric_constant": 11.4, "mean_born_charges_e": {"Al": 2.47, "Mg": 1.94, "N": -2.37, "O": -2.07, "Sr": 2.45}}, "run_times": ["r²SCAN+rVV10 relaxation, perturbation theory with a field and Allen–Feldman sums in our DFT code (101 atoms): 441 s on 16 vCPUs (AMD EPYC)."]}